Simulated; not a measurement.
{"formula": "Li3LuBr6", "space_group": "C2", "property": "spin–orbit splittings at the band edges", "method": {"name": "r²SCAN with spin–orbit coupling", "program": "dft", "known_error": "In our tests on 11 semiconductors with no atom heavier than tellurium, r²SCAN's split-off energies were typically 5% under the measured ones (in Carrier and Wei, arXiv:cond-mat/0403409), while its gaps are usually too narrow, and its spin splittings have had only one test against measurement (Sakano et al., arXiv:1205.3005)."}, "notes": ["The bands, and so the gap, were made self-consistent with spin–orbit coupling, with no atom moved.", "Coordinates of k are in the reciprocal axes of the conventional cell.", "The remaining notes are on the crystal's structure and ground state.", "The gap of a halide in r²SCAN+rVV10 is typically 25 to 35% too narrow, by our tests."], "caution": "Some of these results are doubtful; see the notes after them.", "values": {"r²SCAN_gap_without_the_coupling_eV": 4.95, "r²SCAN_gap_with_the_coupling_eV": 4.77, "valence_top_at": "Γ", "conduction_bottom_at": "zone-boundary point k = (0.5, 0.5, −0.5)", "valence_spin_splitting_meV": 0, "valence_spin_splitting_coefficient_α_eV_Å": "under 0.05", "conduction_spin_splitting_meV": 0, "conduction_spin_splitting_coefficient_α_eV_Å": 0.06}, "structure": {"cell": {"a": 6.766, "b": 11.685, "c": 6.739, "beta": 109.75}, "sites": [["Li", "2a", 0, 0, 0], ["Li", "2a", 0, 0.3388, 0], ["Li", "2b", 0, 0.5057, 0.5], ["Lu", "2a", 0, 0.6694, 0], ["Br", "4c", 0.241, 0.502, 0.2509], ["Br", "4c", 0.2505, 0.8371, 0.2396], ["Br", "4c", 0.2484, 0.164, 0.2426]], "relaxed_in": "r²SCAN+rVV10", "starting_structure": "a calculated one, made by putting other elements into a structure from the Materials Project or the Crystallography Open Database and relaxing it with the learned potential PET-OMat"}, "ground_state": {"method": "r²SCAN+rVV10", "program": "dft", "energy_above_hull_meV_per_atom": 1, "magnetic_order": "none"}, "notes_on_the_results": {"notes": ["Without the coupling, the valence edge at Γ has three levels within 53 meV. With it, the second pair of levels there lies 30 meV lower than the first, and the third 435 meV lower. The closest fit to one threefold level has a split-off energy of 418 meV. That doesn't count as a value, since without the coupling another level lies only 282 meV beyond them, and may be among those pairs.", "Without the coupling, the conduction edge isn't a threefold level that lies clear of the other bands, so it gets no split-off energy.", "Spins at the valence edge: the band's two branches lie within 1 meV of each other. Near Γ they have no splitting that is linear in k, or one with a coefficient under 0.05 eV Å. The fit gives about 0.046, which is too small to be resolved here.", "Spins at the conduction edge: the band's two branches lie within 1 meV of each other. Near the zone-boundary point k = (0.5, 0.5, −0.5) they part by 2αk, with a linear coefficient α of 0.06 eV Å roughly along [3 0 2], under 0.05 roughly along [2 1 −3], and next to nothing at right angles to both. The spins turn the opposite way to k as k goes round the point, in Dresselhaus's pattern. Their component along any one axis makes up at most 85% of their squared length, with each direction of k weighted by its splitting squared. The points that are equivalent to it, or nearly, have other axes, and over them all the share is 79%. Rashba's pattern makes up 4% of the spins' squared length, with the same weights."]}, "run_times": {"this_property": ["r²SCAN single point, 2 runs (10 atoms): 10 s (36 k-points) and 22 s (180 k-points) on 4 vCPUs.", "r²SCAN single point with band energies, 2 runs (10 atoms, 36 k-points): 12 s (bands at 18 k-points) and 21 s (bands at 68 k-points) on 4 vCPUs (Intel Xeon).", "r²SCAN+SOC single point with band energies (10 atoms, 36 k-points, with a search for the band edges over many further k-points): 25 s on 16 vCPUs (AMD EPYC).", "Together these used 11 vCPU-minutes."]}}